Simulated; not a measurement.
{"series": "Mn adatoms on Si(111), with different endings", "what_changes": "the surface's ending", "about": "These values are gathered from the members' own records, and the series may have further members that aren't given here. A pair of members is compared in the methods that have both. The methods disagree on it if two put it in opposite orders, each by more than any stated margin, and it's otherwise too close to tell if one is within that margin. Signs are counted likewise. A percentage is null where the mean size is within the margin. Agreement between methods doesn't show that they're right.", "quantities": [{"quantity": "adsorption energy, in eV", "methods_and_checks": ["Plane-wave PAW in the DFT code. Sites and paths were searched on a learned potential that was corrected to each member's first method, and were converged in every semilocal one, while any hybrid's values are single points. An adsorption energy is from the clean slab and the free atom, and is negative where the atom binds. Against 26 measured adsorption energies of metal atoms, nearly all on metals, r²SCAN+rVV10's median error is 26% (0.53 eV; always guessing the measured median gives 15%), and it binds too strongly in 21. That misses our mark of 10%."], "members": [{"member": "Si(111), with one CH₃ on each top Si atom", "note": "Its own record lists a doubt, and the adatom is only metastable on the surface. A rearranged structure has an adsorption energy of -1.70 eV in r²SCAN+rVV10. The search's lowest site opens no bond of the surface's caps. A separate start, with the atom inside one of the surface's bonds to H, ended with one C–H bond open, 0.42 eV higher in r²SCAN+rVV10. That is only a local minimum, and other such structures, which can be far lower, weren't sought.", "r²SCAN+rVV10": -1.039, "rev-vdW-DF2": -1.357, "PBEsol": -2.228, "HSE06+D3(BJ)": 0.016}, {"member": "Si(111), with one Cl on each top Si atom", "note": "Its own record lists a doubt, and the adatom is only metastable on the surface. A rearranged structure has an adsorption energy of -3.06 eV in r²SCAN+rVV10.", "r²SCAN+rVV10": -1.515, "rev-vdW-DF2": -1.496, "PBEsol": -2.286, "HSE06+D3(BJ)": -1.122}, {"member": "Si(111), with one F on each top Si atom", "note": "Its own record lists a doubt.", "r²SCAN+rVV10": -1.063, "rev-vdW-DF2": -0.797, "PBEsol": -1.35, "HSE06+D3(BJ)": -0.795}, {"member": "Si(111), with one H on each top Si atom", "note": "Its own record lists a doubt, and the adatom is only metastable on the surface. A rearranged structure has an adsorption energy of -1.64 eV in r²SCAN+rVV10. The search's lowest site opens no bond of the surface's caps. A separate start, with the atom inside one of the surface's bonds to H, ended with one Si–H bond open, 0.56 eV lower in r²SCAN+rVV10. So any barriers are those of a metastable adatom (though in PBEsol the search's site stays the lower), and the barrier to that reaction wasn't calculated. Any adsorption energy in this series is that of the opened structure in r²SCAN+rVV10 and rev-vdW-DF2, and otherwise the site's.", "r²SCAN+rVV10": -1.333, "rev-vdW-DF2": -1.166, "PBEsol": -1.934}], "agreement": {"margin": 0.02, "all methods": {"on_each_member's_sign": {"agree": 3, "disagree": 0, "too_close_to_tell": 1}, "on_each_pair's_order": {"agree": 4, "disagree": 2}}, "rev-vdW-DF2 against r²SCAN+rVV10": {"on_each_member's_sign": {"agree": 4, "disagree": 0}, "on_each_pair's_order": {"agree": 4, "disagree": 2}, "mean_difference": 0.0335, "mean_absolute_difference_as_percent_of_the_mean_size": 15.6, "mean_absolute_difference_in_changes_between_members_as_percent_of_their_mean_size": 111.9}, "PBEsol against r²SCAN+rVV10": {"on_each_member's_sign": {"agree": 4, "disagree": 0}, "on_each_pair's_order": {"agree": 4, "disagree": 2}, "mean_difference": -0.712, "mean_absolute_difference_as_percent_of_the_mean_size": 57.5, "mean_absolute_difference_in_changes_between_members_as_percent_of_their_mean_size": 169.4}, "HSE06+D3(BJ) against r²SCAN+rVV10": {"on_each_member's_sign": {"agree": 2, "disagree": 0, "too_close_to_tell": 1}, "on_each_pair's_order": {"agree": 3, "disagree": 0}, "mean_difference": 0.572, "mean_absolute_difference_as_percent_of_the_mean_size": 47.4, "mean_absolute_difference_in_changes_between_members_as_percent_of_their_mean_size": 165.3}}}, {"quantity": "barrier for hopping, in the easiest direction, in eV", "methods_and_checks": ["Plane-wave PAW in the DFT code. Sites and paths were searched on a learned potential that was corrected to each member's first method, and were converged in every semilocal one, while any hybrid's values are single points. A barrier for hopping is the highest saddle on the lowest route that was found from the adatom's lowest site to a copy of it, less that site's energy. On flat faces, mostly of metals, r²SCAN+rVV10's barriers have a median error of 26% against 87 measurements, which misses our mark of 20%. Only 9 of them weren't on metals."], "members": [{"member": "Si(111), with one F on each top Si atom", "note": "Its own record lists a doubt.", "r²SCAN+rVV10": 0.17, "rev-vdW-DF2": 0.165, "PBEsol": 0.183, "HSE06": 0.125}, {"member": "Si(111), with one H on each top Si atom", "note": "Its own record lists a doubt, and the adatom is only metastable on the surface. A rearranged structure has an adsorption energy of -1.64 eV in r²SCAN+rVV10. The search's lowest site opens no bond of the surface's caps. A separate start, with the atom inside one of the surface's bonds to H, ended with one Si–H bond open, 0.56 eV lower in r²SCAN+rVV10. So any barriers are those of a metastable adatom (though in PBEsol the search's site stays the lower), and the barrier to that reaction wasn't calculated. Any adsorption energy in this series is that of the opened structure in r²SCAN+rVV10 and rev-vdW-DF2, and otherwise the site's.", "r²SCAN+rVV10": 0.252, "rev-vdW-DF2": 0.265, "PBEsol": 0.349, "HSE06": 0.046}], "agreement": {"margin": 0.02, "all methods": {"on_each_member's_sign": {"agree": 2, "disagree": 0}, "on_each_pair's_order": {"agree": 0, "disagree": 1}}, "rev-vdW-DF2 against r²SCAN+rVV10": {"on_each_member's_sign": {"agree": 2, "disagree": 0}, "on_each_pair's_order": {"agree": 1, "disagree": 0}, "mean_difference": 0.004, "mean_absolute_difference_as_percent_of_the_mean_size": 4.3, "mean_absolute_difference_in_changes_between_members_as_percent_of_their_mean_size": 22.0}, "PBEsol against r²SCAN+rVV10": {"on_each_member's_sign": {"agree": 2, "disagree": 0}, "on_each_pair's_order": {"agree": 1, "disagree": 0}, "mean_difference": 0.055, "mean_absolute_difference_as_percent_of_the_mean_size": 26.1, "mean_absolute_difference_in_changes_between_members_as_percent_of_their_mean_size": 102.4}, "HSE06 against r²SCAN+rVV10": {"on_each_member's_sign": {"agree": 2, "disagree": 0}, "on_each_pair's_order": {"agree": 0, "disagree": 1}, "mean_difference": -0.126, "mean_absolute_difference_as_percent_of_the_mean_size": 59.5, "mean_absolute_difference_in_changes_between_members_as_percent_of_their_mean_size": 196.3}}}]}